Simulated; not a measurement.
{"formula": "CdGeN2", "space_group": "Pna2_1", "property": "point defect", "of": {"defect": "N on Cd's site"}, "method": {"name": "DD-RSH-CAM supercell at one k-point, with the atoms held where r²SCAN left them after a search in PBEsol, and corrected for its size", "program": "VASP 6.6.1, with our DFT code for the band gap and the permittivities, and pydefect 0.10.1 for the correction", "known_error": "This sort of defect wasn't checked systematically, but donors' levels deeper than 0.1 eV were 0.4 eV from measured ones on average, and anion vacancies' 0.2 eV."}, "notes": ["Charges from +3 to −3 were calculated, in a supercell of 64 atoms whose images lie 10.4 Å apart. There, at one mean-value k-point, away from Γ, VASP relaxed 31 defect structures with PBEsol, and then, with r²SCAN, the best at each charge that the defect held. A relaxation stops, often at its first step in the second functional, once it is predicted to gain under 4 meV more in the first or 8 meV in the second, and that gain is counted. One that runs out of steps may have up to 50 meV left. The size correction (after Kumagai and Oba) uses a static permittivity of 10.8 to 11.9 by axis.", "Only the nearest neighbours are listed, so longer bonds may be left out.", "The remaining notes are on the crystal's structure and ground state.", "The gap in r²SCAN is typically 20 to 30% too narrow, by our tests."], "caution": "Some of these results are doubtful; see the notes after them.", "structure": {"cell": {"a": 5.613, "b": 6.891, "c": 5.425}, "sites": [["Cd", "4a", 0.0789, 0.1236, 0], ["Ge", "4a", 0.0662, 0.6254, 0.0033], ["N", "4a", 0.0475, 0.5928, 0.3435], ["N", "4a", 0.1143, 0.1576, 0.4151]], "relaxed_in": "r²SCAN", "starting_structure": "a calculated one from the Materials Project"}, "values": {"host_band_gap_eV": 2.53, "stable_charges": null, "transition_levels": [{"charges": "+3/0", "above_valence_band_eV": null, "below_conduction_band_eV": null}]}, "ground_state": {"method": "r²SCAN", "program": "our DFT code", "energy_above_hull_meV_per_atom": 0, "magnetic_order": "none"}, "notes_on_the_results": {"notes": ["VASP then ran DD-RSH-CAM on six of the defect's structures and on the perfect cell, with the atoms held. Those are the states that were stable in r²SCAN or might become so, and the hybrid hasn't tested any other charge. The valence-band top is the perfect cell's highest level, moved by r²SCAN's step from its k-point to the true top, and the gap of 2.5 eV is DD-RSH-CAM's by our DFT code. DD-RSH-CAM's share of exact exchange falls from 100% at short range to 16% at long range, which is the inverse of the crystal's electronic permittivity, and is half way between at 0.3 Å.", "The study in r²SCAN has these doubts. A separate search, for the crystal's doping limits, found this defect lower, with a formation energy at the valence-band top of 3.02 eV at a charge of +2 and 3.61 eV at +1. So which charges are stable isn't settled, nor is any level or energy that this undercuts. The hybrid ran only on its structures, so a level beside a charge of +3, +2, +1 and 0 isn't settled here either.", "As the Fermi level rises through the gap, the defect's charge seems to go from +3 to 0. (+3/0) isn't settled, and came out 1.15 eV above the valence-band top and 1.38 eV below the conduction-band bottom. It takes more than one electron at once, but there the charge +2 lies 0.09 eV higher and +1 lies 0.06 eV higher, so near that a negative U isn't shown. No negative state was found to be stable in the gap (though the crossing (0/−1) lies only 0.17 eV inside the conduction band).", "Counting from the valence-band top, the study from r²SCAN's energies, in HSE06's gap of 2.3 eV, has (+3/+2) at 0.74 eV; (+2/+1) at 0.77 eV; (+1/0) at 1.09 eV. That puts (+3/+2) 1.53 eV, (+2/+1) 1.50 eV and (+1/0) 1.17 eV below HSE06's conduction-band bottom. Not all of that study's levels are settled.", "At a charge of +3, it has 2 N at 1.16 to 1.22 Å, where Cd had 4 N at 2.25 to 2.27 Å (of which 2 N are now 2.88 to 3.08 Å away), and lies 1.0 Å off the site, and one N atom has moved 1.2 Å towards the defect's site. At a charge of 0, with one unpaired electron and 70% of the atoms' spin on one N, it has 1 N at 1.19 Å, where Cd had 4 N at 2.25 to 2.27 Å (of which 3 N are now 2.81 to 3.30 Å away), and lies 1.5 Å off the site.", "At a charge of +3, DD-RSH-CAM leaves a force of 3.0 eV/Å, net of any in the perfect cell, on an atom, so that state might gain up to some tenths of an eV by relaxing."]}, "run_times": {"this_property": ["Our DFT code, r²SCAN DFPT permittivity and Born charges with their ground state (16 atoms, 120 k-points, further k-points of its own for the field's response): 84 s on 16 vCPUs (AMD EPYC).", "Our DFT code, RPA@r²SCAN dielectric matrix at one q-point with its ground state (16 atoms, 2 k-points, 875 empty bands, 150 eV screening cutoff): 15 s on 16 vCPUs (Intel Xeon).", "Our DFT code, DD-RSH-CAM single point (16 atoms, 90 k-points): 1.7 min on 16 vCPUs (Intel Xeon).", "Our DFT code, DD-RSH-CAM's screened stand-in single point with band energies (16 atoms, 90 k-points, bands at 1 k-point): 2.6 min on 16 vCPUs (AMD EPYC).", "Our DFT code, r²SCAN single point (16 atoms, 48 k-points): 8 s on 4 vCPUs (Intel Xeon 6975P-C).", "Our DFT code, HSE06 single point with band energies (16 atoms, 90 k-points, bands at 1 k-point): 1.9 min on 16 vCPUs (AMD EPYC).", "Our DFT code, r²SCAN single point with band energies (16 atoms, 108 k-points, bands at 4 k-points): 14 s on 4 vCPUs (AMD EPYC 9R45).", "Our DFT code, r²SCAN DFPT Γ-point phonons, permittivity and Born charges with their ground state (16 atoms, 120 k-points, further k-points of its own for the field's response): 9 s on one H100 GPU.", "pydefect, finite-size charge corrections, 39 runs: 1 to 4 s each on 4 vCPUs (AMD EPYC), summing to 90 s.", "Its runs, timed or not, include those on the perfect crystal, and the semilocal search for the defect's structures."]}}